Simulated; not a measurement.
{"formula": "SrPtZn2Ga", "space_group": "Imm2", "property": "orbital make-up of the electronic states", "method": {"name": "r²SCAN, with Löwdin's projections of the states", "program": "our DFT code", "known_error": "In our tests on 61 crystals, our DFT code and VASP agreed within 0.05 eV on a centre and 1 point on a share nine times in ten, but another choice of orbitals often changes a share by 10 to 60% of itself, and typically moves a centre by 0.1 eV, or by 0.3 for an early metal's d and 0.7 for a metal's p."}, "notes": ["Our DFT code projects the states on free atoms' orbitals, made orthogonal by Löwdin's method, and our own script averages over energy, so counts and shares are approximate.", "A shell's centre is the mean energy of the middle 80% of its filled states, over all its element's atoms, and its marks are the means around their 10% and 90% points. Its count includes its share of the bonds, so a formally empty shell has one too.", "In our tests against measurement (in arXiv:1505.05245 and arXiv:2007.11150), r²SCAN put the d states of Zn and Cd 1.6 to 3.2 eV too high.", "Energies are from the Fermi level, and states are counted down to −12 eV, or −17 for Zn 3d, Ga 4s and Ga 4p. A shell may have gaps between its marks, so its centre is a mean and needn't be a level. Weight in a distant band can pull a mark far out, and the centre too.", "Densities of states are of both spins, and are converged to about 5%, except beside narrow peaks and in dips. Those at the Fermi level are averaged over about 0.1 eV, so beside a steep edge they take in its tail.", "The rest of the states lies in shells that aren't named, such as most elements' outer s, or in no orbital, as between the atoms. Most metals' empty p shells aren't projected on, so their neighbours' counts and shares take in part of that weight.", "The empty d shell of Sr is projected on for the shares, and not for the counts.", "The d shell of Sr is wide enough to take in part of the neighbours' states, so its weight at the Fermi level can be too high.", "These states are calculated without spin–orbit coupling, which would split Pt 5d."], "structure": {"cell": {"a": 4.392, "b": 4.406, "c": 10.292}, "sites": [["Sr", "2a", 0, 0, 0], ["Pt", "2b", 0, 0.5, 0.2466], ["Zn", "2a", 0, 0, 0.3731], ["Zn", "2b", 0, 0.5, 0.751], ["Ga", "2a", 0, 0, 0.6274]], "relaxed_in": "r²SCAN", "starting_structure": "a calculated one from the Alexandria database"}, "values": {"filled_shells": {"Pt 5d": {"electrons_per_atom": 9.3, "centre_eV": -3.18, "lower_mark_eV": -4.7, "upper_mark_eV": -1.7}, "Zn 3d": {"electrons_per_atom": 10.0, "centre_eV": -7.44, "lower_mark_eV": -7.8, "upper_mark_eV": -7.0}, "Ga 4s": {"electrons_per_atom": 1.5, "centre_eV": -6.55, "lower_mark_eV": -8.7, "upper_mark_eV": -1.6}, "Ga 4p": {"electrons_per_atom": 3.0, "centre_eV": -2.67, "lower_mark_eV": -6.0, "upper_mark_eV": -0.4}}, "states_at_the_fermi_level_per_eV_per_atom": 0.38, "mean_states_per_eV_per_atom_in_ranges_from_the_fermi_level": {"−1.5 to 0 eV": 0.42, "−0.3 to 0 eV": 0.4, "0 to 0.3 eV": 0.44, "0 to 1.5 eV": 0.41}, "shares_at_the_fermi_level_percent": {"Ga 4p": 30, "Sr 4d": 22, "Pt 5d": 15, "Ga 4s": 3, "Zn 3d": 1, "the rest": 29}, "states_at_the_fermi_level_per_eV_per_atom_of_its_element": {"Sr 4d": 0.42, "Pt 5d": 0.28, "Zn 3d": 0.01, "Ga 4s": 0.06, "Ga 4p": 0.56}}, "ground_state": {"method": "r²SCAN", "program": "our DFT code", "energy_above_hull_meV_per_atom": 78, "magnetic_order": "none"}, "notes_on_the_results": {"notes": ["Within 1.5 eV of the Fermi level the density of states, per eV and atom and averaged over about 0.1 eV, is highest (0.64) at −0.75 eV. It stays above half of that from −1.03 to +1.33 eV. Within 1.5 eV of the Fermi level it is lowest (0.20) at −1.45 eV."]}, "run_times": {"this_property": ["Our DFT code, r²SCAN single point with density of states, 2 runs (5 atoms, 9×9×9 k-mesh, 16×16×16 k-mesh for the density of states): 23 to 31 s each on 16 vCPUs (AMD EPYC).", "Of these, the runs added for the analysis of the shells (methods run: r²SCAN) used 8.3 vCPU-minutes.", "Of these, the runs added for the analysis of the Fermi level (methods run: r²SCAN) used 6.1 vCPU-minutes.", "A calculation may also rest on runs that weren't added for it."]}}